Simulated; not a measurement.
{"formula": "CoCl2·6H2O", "space_group": "C2/m", "property": "electric field gradients and quadrupole couplings", "method": {"name": "r²SCAN+U+rVV10 (U = 2.3 eV on Co)", "program": "dft", "known_error": "In our tests on 74 crystals, none a known magnet or with a U, 83 quadrupole couplings lay typically 10% from the measured ones, but small ones can be far off, and in four salts with nearly degenerate d orbitals Fe's Mössbauer splittings were mostly 1.6 to 3 times too large."}, "notes": ["The gradients are for atoms at rest. Vzz is the tensor's principal value of largest size. A coupling is the size of eQVzz/h, for the isotope's tabulated quadrupole moment Q (Stone, IAEA, INDC(NDS)-0833, 2021). A site's number counts its element's sites in the structure's order.", "The gradients are those of the magnetic state, whose order, uneven filling of the orbitals or slight distortion can give a site a gradient or an asymmetry that the structure's symmetry forbids. Where it makes a site's atoms differ, the largest is given. An NQR line leaves out the hyperfine field of that order, which would split it.", "Our tests had no ²H. Where water or a CH₃, NH₃ or NH₄ group turns, a measured coupling is an average, and can be far smaller.", "The remaining notes are on the crystal's structure and ground state.", "In our tests on oxides, the gap in r²SCAN with a U missed measured ones by 0.5 eV on average, and was about as often too wide as too narrow.", "r²SCAN+U+rVV10 can choose the wrong magnetic order, or give one to a crystal that really has none."], "caution": "Some of these results are doubtful; see the notes after them.", "structure": {"cell": {"a": 10.326, "b": 6.977, "c": 6.429, "beta": 123.36}, "sites": [["Co", "2a", 0, 0, 0], ["O", "4i", 0.2885, 0, 0.7079], ["O", "8j", 0.0341, 0.2044, 0.2607], ["H", "4i", 0.1857, 0, 0.555], ["H", "4i", 0.274, 0, 0.8465], ["H", "8j", 0.0561, 0.2687, 0.7592], ["H", "8j", 0.1056, 0.3088, 0.2831], ["Cl", "4i", 0.2798, 0, 0.1808]], "relaxed_in": "r²SCAN+U+rVV10 (U = 2.3 eV on Co)", "starting_structure": "a calculated one from the Materials Project"}, "values": {"sites": {"Co": {"Vzz_1e21_V_per_m2": -11.0, "asymmetry": 0.66, "isotope": "59Co", "quadrupole_coupling_size_MHz": 111, "highest_NQR_line_MHz": 22.8}, "O1": {"Vzz_1e21_V_per_m2": -13.3, "asymmetry": 0.8, "isotope": "17O", "quadrupole_coupling_size_MHz": 8.21, "highest_NQR_line_MHz": 2.24}, "O2": {"Vzz_1e21_V_per_m2": -12.9, "asymmetry": 0.74, "isotope": "17O", "quadrupole_coupling_size_MHz": 7.97, "highest_NQR_line_MHz": 2.2}, "H1": {"Vzz_1e21_V_per_m2": 3.89, "asymmetry": 0.13, "isotope": "2H", "quadrupole_coupling_size_MHz": 0.269, "highest_NQR_line_MHz": 0.21}, "H2": {"Vzz_1e21_V_per_m2": 3.48, "asymmetry": 0.12, "isotope": "2H", "quadrupole_coupling_size_MHz": 0.241, "highest_NQR_line_MHz": 0.188}, "H3": {"Vzz_1e21_V_per_m2": 3.7, "asymmetry": 0.11, "isotope": "2H", "quadrupole_coupling_size_MHz": 0.256, "highest_NQR_line_MHz": 0.199}, "H4": {"Vzz_1e21_V_per_m2": 3.03, "asymmetry": 0.13, "isotope": "2H", "quadrupole_coupling_size_MHz": 0.209, "highest_NQR_line_MHz": 0.164}, "Cl": {"Vzz_1e21_V_per_m2": 5.19, "asymmetry": 0.04, "Vzz_axis": "at 76° to the line to its nearest atom, an H", "isotope": "35Cl", "quadrupole_coupling_size_MHz": 10.2, "highest_NQR_line_MHz": 5.12}}}, "ground_state": {"method": "r²SCAN+U+rVV10", "program": "dft", "energy_above_hull_meV_per_atom": 0, "magnetic_order": "antiferromagnetic"}, "notes_on_the_results": {"notes": ["By Löwdin's projections, Cl's p orbital along the axis of Vzz holds 1.84 electrons, and the two across it 1.91 each on average. These counts move charge from anions to cations, so they compare only between sites with like neighbours, and to about 0.03 electron. In our tests an imbalance of under 0.2 electron followed the gradient poorly.", "Where the asymmetry is near 1, Vzz's sign and axis say little.", "The remaining notes are on the crystal's structure and ground state.", "The electrons with a U may settle in several states, and this is the lowest that a search found in this cell."]}, "run_times": {"this_property": ["r²SCAN+U+rVV10 single point with electric field gradients (42 atoms, 108 k-points, spin-polarised): 27 s on 16 vCPUs (AMD EPYC).", "r²SCAN+U+rVV10 single point (42 atoms, 108 k-points, spin-polarised): 45 s on 16 vCPUs (AMD EPYC).", "Together these used 19 vCPU-minutes."]}}